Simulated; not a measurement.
{"property": "hyperfine couplings of a paramagnetic defect, as ESR and ENDOR would see them", "host": "bixbyite Y₂O₃", "formula": "Y2O3", "defect": "Ge on a site of Y next to Hf on a site of Y", "symbol": "Ge_Y–Hf_Y", "charge": 1, "spin_S": "1/2", "lies_on": "site 1 of Y's 2 kinds (6 O at a mean 2.28 Å in the crystal) and site 2 of Y's 2 kinds (6 O at a mean 2.28 Å in the crystal)", "method": "Every coupling is calculated by DFT, and not measured, in the plane-wave PAW program VASP 6.6.1 (a patched build), with the tensors as in Szász, Hornos, Marsman and Gali (Phys. Rev. B 88, 075202). Each is under its method's name: the screened hybrid HSE06; DD-PBE0, an unscreened hybrid with a share of 1/ε∞ = 0.267 of exact exchange (with ε∞ from r²SCAN in our DFT code); the meta-GGA r²SCAN; or the GGA PBEsol. With less exact exchange a trapped carrier tends to spread further. The cell has 160 sites, on r²SCAN's lattice from our DFT code, with the Γ point alone, a cutoff of 400 eV and the PAW files Ge_d_GW, Hf_sv, O and Y_sv. The starting structure and the spin came from an earlier search over sites, shapes and spins, in r²SCAN and HSE06 in our DFT code. HSE06 relaxed it at that spin, aiming at forces under 0.05 eV/Å. Each method was then made self-consistent at that one structure and spin, from HSE06's orbitals. The contact term includes VASP's perturbative term for the core's polarisation at O, which VASP finds with a GGA's potential in every method. It leaves out the frozen core's polarisation at Ge, Hf and Y. No quadrupole coupling is given for Hf, as the field gradient there depends too much on the PAW file or on spin–orbit coupling. The calculation is scalar-relativistic, with no spin–orbit coupling, and so has no g shift and no orbital term. It has no vibrations either. Nuclear spins, moments and abundances are from EasySpin's table, after Stone (IAEA INDC(NDS)-0658 and 0650).", "lab_check": "For nuclei other than transition-metal guests' own, the method passed its check against 73 measured couplings of 45 centres: HSE06's median error in a coupling's size was 7%, with 65 within 30%. DD-PBE0's was 7%, r²SCAN's 10% and PBEsol's 19%. HSE06's median error in 16 measured quadrupole couplings' sizes was 8%, and 58 of 71 centres had the point group of their source's model. Signs weren't checked, and many of the measured values were read from abstracts or from others' tables. Another 8 measured centres have no finished calculation.", "known_error": "In tests in HSE06 on a few centres, the largest coupling of the atom with the most spin changed by up to 7% in a cell twice as large (5 centres, in SiC, AlN, Si₃N₄ and HfO₂), by up to 3% with a higher cutoff and finer grids (9 centres), and by under 1% when relaxed further (10). In the first two of those tests, weaker couplings changed by up to 11% and 6%. All of those were at the Γ point. For five more centres in smaller cells of InGaZnO₄, In₂O₃ and ZnO, three of them at a mean-value point, the higher cutoff and finer grids changed none by over 4%. In narrower gaps the spin reaches further, and the errors are larger: for Se⁺ in Si, in PBEsol, 512 sites on a mesh changed the nearest Si's coupling by about 20%, and a weaker one by over a factor of two. Each PAW file was tested on a few small radicals or free ions, against all-electron X2C in PySCF in the same functional, with the coupling's operator by our own code. Each isotope below has VASP's error in a for the worst test with s-like spin, and for the worst with pure p or d spin, whose a comes from polarisation alone, where there was such a test. Those errors are percentages of the all-electron HSE06 value, and a positive one lies on the side away from zero. With p or d spin, much of r²SCAN's and PBEsol's difference from HSE06 in a is this error in the core's treatment, so b and the atoms' spins compare the functionals more fairly. The field gradients weren't tested in that way. Quadrupole couplings of B, Zn, Ga, Ge and In may be somewhat off. Searching 61 defects again, with three times the random moves, found a lower state at 7 of their 183 stable charges (4%).", "definitions": "Couplings are for H = S·A·I, with the state's whole spin S, and include the sign of the isotope's magnetic moment. The isotropic part a is the contact term. The axial part b is half of the dipolar principal value of largest size, so an axial tensor has a + 2b along its axis and a − b across it. At g = 2, 28.0 MHz splits a line by 1 mT. Vzz is the electric field gradient's principal value of largest size, and η is |Vxx − Vyy|/|Vzz|. In the methods other than HSE06, b and Vzz are from the principal values whose axes lie nearest to HSE06's. An atom's spin is the net spin, in electrons, of all the space that is nearer to it than to any other atom, so a vacancy's is shared among its neighbours. The parts by angular momentum are those within its PAW sphere, which misses much of a diffuse orbital and can take in some of a neighbour's. Places are in Å from the defect's middle. They and the axes are in the Cartesian frame of the primitive cell below. A small v is a vacancy.", "notes": ["In the search this charge was never the lowest, at any Fermi level in the gap, so it would be seen only out of equilibrium, as after light or irradiation."], "structure_in_HSE06": {"in_words": "One Hf lies on a 6-fold site of Y, with 6 O at 2.00 to 2.20 Å. One Ge lies 0.36 Å from a 6-fold site of Y, with 3 O at 1.84 to 1.90 Å. Those two atoms are 3.88 Å apart.", "atoms_as_element_x_y_z_spin": ["Hf -1.29 0.04 1.45 0.00", "Ge 1.29 -0.04 -1.45 0.48", "O 2.57 0.91 -2.38 0.08", "O 0.48 -1.23 -2.61 0.08", "O 2.47 -0.97 -0.29 0.12", "O -0.06 1.48 0.82 0.05", "O -0.51 -1.44 0.25 0.03", "O -2.63 0.92 0.05 0.00", "O 0.02 -0.90 2.87 0.00", "O -2.28 1.44 2.80 0.00", "O -2.73 -1.30 2.42 0.00", "O -0.23 1.57 -2.50 0.10"]}, "spin_on_all_atoms_by_element": {"HSE06": {"Ge": 0.48, "Hf": 0.0, "O": 0.49, "Y": 0.03}, "DD-PBE0": {"Ge": 0.48, "Hf": 0.0, "O": 0.49, "Y": 0.02}, "r²SCAN": {"Ge": 0.47, "Hf": 0.0, "O": 0.5, "Y": 0.03}, "PBEsol": {"Ge": 0.43, "Hf": 0.01, "O": 0.52, "Y": 0.04}}, "isotopes": {"⁷³Ge": {"I": "9/2", "γ/2π_MHz/T": -1.49, "Q_barn": -0.19, "natural_abundance_percent": 7.73, "tests_on_radicals": {"with s-like spin": {"all_electron_a_in_HSE06_MHz": -209, "VASP's_error_percent": {"HSE06": -3, "r²SCAN": -4, "PBEsol": 0}}, "with pure p spin": {"all_electron_a_in_HSE06_MHz": -60.2, "VASP's_error_percent": {"HSE06": -12, "r²SCAN": -18, "PBEsol": 1}}, "VASP's_error_in_b_in_HSE06_percent": -1}}, "¹⁷⁷Hf": {"I": "7/2", "γ/2π_MHz/T": 1.728, "Q_barn": 3.37, "natural_abundance_percent": 18.6, "tests_on_radicals": {"with pure d spin": "none", "with s-like spin": {"all_electron_a_in_HSE06_MHz": 511, "VASP's_error_percent": {"HSE06": 10, "r²SCAN": 10, "PBEsol": 12}}, "VASP's_error_in_b_in_HSE06_percent": -7}}, "¹⁷O": {"I": "5/2", "γ/2π_MHz/T": -5.774, "Q_barn": -0.0256, "natural_abundance_percent": 0.038, "tests_on_radicals": {"with s-like spin": {"all_electron_a_in_HSE06_MHz": -275, "VASP's_error_percent": {"HSE06": 3, "r²SCAN": 15, "PBEsol": 6}}, "with pure p spin": {"all_electron_a_in_HSE06_MHz": -58.8, "VASP's_error_percent": {"HSE06": 5, "r²SCAN": 69, "PBEsol": 19}}, "VASP's_error_in_b_in_HSE06_percent": 2}}, "⁸⁹Y": {"I": "1/2", "γ/2π_MHz/T": -2.095, "natural_abundance_percent": 100.0, "tests_on_radicals": {"with pure d spin": "none", "with s-like spin": {"all_electron_a_in_HSE06_MHz": -782, "VASP's_error_percent": {"HSE06": 3, "r²SCAN": 4, "PBEsol": 3}}, "VASP's_error_in_b_in_HSE06_percent": 8}}}, "about_the_shells": "No symmetry was imposed on the runs. The approximate point group has those of the crystal's operations that keep the nearby atoms within 0.07 Å (0.2 Å in a flexible network, if its bonds match), and the main spins and their couplings within 15%, in HSE06 or on a mesh if one was run. Spins and tensors are averaged over it, since the supercell and its k-point often have less symmetry than the defect. Where they split like nuclei by more than that, the group found is too low. A shell is the nuclei of one element that lie about as far from the defect's middle and whose principal values match within about 5% of the largest, by symmetry or by chance. Its values are their mean, and its place, neighbours and axis are those of one of them. Only the defect's own atoms, those with the most spin and the most strongly coupled are given, and none that lies nearly as close to the defect's image in the next cell. The values are for one frozen structure, whose spin can be gathered on fewer atoms than ESR finds. A real centre that hops or tunnels between like distortions shows their average, and one on another of the host's sites may differ.", "approximate_point_group": "C1", "shells": [{"nucleus": "⁷³Ge", "count": 1, "role": "the defect's own and the one with the most spin in HSE06", "place_Å": "1.29 -0.04 -1.45", "neighbours": "3 O at 1.84 to 1.90 Å", "spin_on_each_atom": {"HSE06": 0.48, "DD-PBE0": 0.481, "r²SCAN": 0.469, "PBEsol": 0.426}, "spin_in_its_sphere_in_HSE06": {"s": 0.239, "p": 0.131, "d": 0.004}, "isotropic_a_MHz": {"HSE06": -855, "DD-PBE0": -862, "r²SCAN": -829, "PBEsol": -785}, "axial_b_MHz": {"HSE06": -16.0, "DD-PBE0": -16.2, "r²SCAN": -15.5, "PBEsol": -12.9}, "principal_values_in_HSE06_MHz": [-887, -840, -839], "axis_of_b_in_HSE06": "-0.61 0.50 0.62", "quadrupole_coupling_eQVzz/h_MHz": {"HSE06": -18.3, "DD-PBE0": -18.5, "r²SCAN": -17.8, "PBEsol": -15.1}, "η_in_HSE06": 0.28}, {"nucleus": "¹⁷⁷Hf", "count": 1, "role": "the defect's own", "place_Å": "-1.29 0.04 1.45", "from_the_nearest_atom_with_the_most_spin_Å": 3.88, "neighbours": "6 O at 2.00 to 2.20 Å", "spin_on_each_atom": {"HSE06": 0.004, "DD-PBE0": 0.003, "r²SCAN": 0.004, "PBEsol": 0.005}, "spin_in_its_sphere_in_HSE06": {"d": 0.004}, "isotropic_a_MHz": {"HSE06": -1.4, "DD-PBE0": -1.42, "r²SCAN": -1.75, "PBEsol": -0.58}, "axial_b_MHz": {"HSE06": -0.09, "DD-PBE0": -0.09, "r²SCAN": -0.08, "PBEsol": -0.17}, "principal_values_in_HSE06_MHz": [-1.59, -1.39, -1.22]}, {"nucleus": "¹⁷O", "count": 1, "place_Å": "2.47 -0.97 -0.29", "from_the_nearest_atom_with_the_most_spin_Å": 1.9, "neighbours": "1 Ge at 1.90 Å and 3 Y at 2.37 to 2.52 Å", "spin_on_each_atom": {"HSE06": 0.123, "DD-PBE0": 0.124, "r²SCAN": 0.123, "PBEsol": 0.123}, "spin_in_its_sphere_in_HSE06": {"s": 0.01, "p": 0.097}, "isotropic_a_MHz": {"HSE06": -84.0, "DD-PBE0": -84.7, "r²SCAN": -87.1, "PBEsol": -79.0}, "core's_part_of_a_in_HSE06_MHz": 15.3, "axial_b_MHz": {"HSE06": -19.7, "DD-PBE0": -19.9, "r²SCAN": -19.7, "PBEsol": -18.3}, "principal_values_in_HSE06_MHz": [-123, -64.5, -64.2], "axis_of_b_in_HSE06": "0.73 -0.62 0.27", "quadrupole_coupling_eQVzz/h_MHz": {"HSE06": -4.76, "DD-PBE0": -4.76, "r²SCAN": -4.58, "PBEsol": -4.48}, "η_in_HSE06": 0.31}, {"nucleus": "¹⁷O", "count": 1, "place_Å": "-0.23 1.57 -2.50", "from_the_nearest_atom_with_the_most_spin_Å": 2.45, "neighbours": "3 Y at 2.23 to 2.26 Å and 1 Ge at 2.45 Å", "spin_on_each_atom": {"HSE06": 0.097, "DD-PBE0": 0.097, "r²SCAN": 0.099, "PBEsol": 0.101}, "spin_in_its_sphere_in_HSE06": {"s": 0.006, "p": 0.073}, "isotropic_a_MHz": {"HSE06": -51.4, "DD-PBE0": -52.0, "r²SCAN": -55.4, "PBEsol": -43.2}, "core's_part_of_a_in_HSE06_MHz": 11.5, "axial_b_MHz": {"HSE06": -14.3, "DD-PBE0": -14.4, "r²SCAN": -14.7, "PBEsol": -13.8}, "principal_values_in_HSE06_MHz": [-80.0, -37.1, -37.0], "axis_of_b_in_HSE06": "0.48 -0.55 0.68", "quadrupole_coupling_eQVzz/h_MHz": {"HSE06": -1.47, "DD-PBE0": -1.47, "r²SCAN": -1.59, "PBEsol": -1.65}, "η_in_HSE06": 0.54}, {"nucleus": "¹⁷O", "count": 1, "place_Å": "2.57 0.91 -2.38", "from_the_nearest_atom_with_the_most_spin_Å": 1.84, "neighbours": "1 Ge at 1.84 Å and 3 Y at 2.33 to 2.44 Å", "spin_on_each_atom": {"HSE06": 0.082, "DD-PBE0": 0.082, "r²SCAN": 0.082, "PBEsol": 0.085}, "spin_in_its_sphere_in_HSE06": {"s": 0.006, "p": 0.065}, "isotropic_a_MHz": {"HSE06": -49.9, "DD-PBE0": -50.4, "r²SCAN": -50.9, "PBEsol": -48.0}, "core's_part_of_a_in_HSE06_MHz": 10.4, "axial_b_MHz": {"HSE06": -13.7, "DD-PBE0": -13.8, "r²SCAN": -13.8, "PBEsol": -13.2}, "principal_values_in_HSE06_MHz": [-77.3, -36.3, -36.1], "axis_of_b_in_HSE06": "-0.69 -0.15 0.70", "quadrupole_coupling_eQVzz/h_MHz": {"HSE06": -4.54, "DD-PBE0": -4.54, "r²SCAN": -4.37, "PBEsol": -4.24}, "η_in_HSE06": 0.35}, {"nucleus": "¹⁷O", "count": 1, "place_Å": "0.48 -1.23 -2.61", "from_the_nearest_atom_with_the_most_spin_Å": 1.86, "neighbours": "1 Ge at 1.86 Å and 3 Y at 2.35 to 2.52 Å", "spin_on_each_atom": {"HSE06": 0.081, "DD-PBE0": 0.081, "r²SCAN": 0.079, "PBEsol": 0.083}, "spin_in_its_sphere_in_HSE06": {"s": 0.006, "p": 0.062}, "isotropic_a_MHz": {"HSE06": -49.3, "DD-PBE0": -49.7, "r²SCAN": -50.4, "PBEsol": -49.1}, "core's_part_of_a_in_HSE06_MHz": 9.94, "axial_b_MHz": {"HSE06": -13.1, "DD-PBE0": -13.2, "r²SCAN": -12.9, "PBEsol": -12.4}, "principal_values_in_HSE06_MHz": [-75.5, -36.2, -36.1], "axis_of_b_in_HSE06": "0.12 0.65 0.75", "quadrupole_coupling_eQVzz/h_MHz": {"HSE06": -5.37, "DD-PBE0": -5.38, "r²SCAN": -5.26, "PBEsol": -5.0}, "η_in_HSE06": 0.09}, {"nucleus": "¹⁷O", "count": 1, "place_Å": "-0.06 1.48 0.82", "from_the_nearest_atom_with_the_most_spin_Å": 3.04, "neighbours": "1 Hf at 2.00 Å and 2 Y at 2.20 to 2.30 Å", "spin_on_each_atom": {"HSE06": 0.054, "DD-PBE0": 0.054, "r²SCAN": 0.055, "PBEsol": 0.055}, "spin_in_its_sphere_in_HSE06": {"s": 0.004, "p": 0.03}, "isotropic_a_MHz": {"HSE06": -29.5, "DD-PBE0": -29.9, "r²SCAN": -32.4, "PBEsol": -25.4}, "core's_part_of_a_in_HSE06_MHz": 4.61, "axial_b_MHz": {"HSE06": -6.13, "DD-PBE0": -6.19, "r²SCAN": -6.51, "PBEsol": -5.92}, "principal_values_in_HSE06_MHz": [-41.8, -23.5, -23.3], "axis_of_b_in_HSE06": "-0.48 0.47 0.74", "quadrupole_coupling_eQVzz/h_MHz": {"HSE06": -0.93, "DD-PBE0": -0.94, "r²SCAN": -1.05, "PBEsol": -1.06}, "η_in_HSE06": 0.75}, {"nucleus": "⁸⁹Y", "count": 1, "place_Å": "4.02 -2.65 -0.91", "from_the_nearest_atom_with_the_most_spin_Å": 3.81, "neighbours": "6 O at 2.22 to 2.37 Å", "spin_on_each_atom": {"HSE06": 0.008, "DD-PBE0": 0.008, "r²SCAN": 0.009, "PBEsol": 0.01}, "spin_in_its_sphere_in_HSE06": {"s": 0.001, "p": 0.004, "d": 0.008, "f": 0.001}, "isotropic_a_MHz": {"HSE06": -7.33, "DD-PBE0": -7.25, "r²SCAN": -8.01, "PBEsol": -8.96}, "axial_b_MHz": {"HSE06": -0.63, "DD-PBE0": -0.64, "r²SCAN": -0.66, "PBEsol": -0.68}, "principal_values_in_HSE06_MHz": [-8.6, -6.71, -6.68], "axis_of_b_in_HSE06": "-0.61 0.70 0.37"}], "agreement_between_methods": {"about": "Each is against HSE06. The overlap is 1 − Σ|s − s′|/Σ(|s| + |s′|) over all atoms, and is 1 where their spins are the same. The counts and the mean are over the shells above that have a principal value of 5 MHz or more in HSE06, and the mean is of the changes' sizes, in the principal value whose axis lies nearest to that of HSE06's largest. DD-PBE0 has nearly HSE06's share of exact exchange in this host, so their agreement is little test.", "DD-PBE0": {"overlap_of_the_atoms'_spins": 1.0, "shells_with_the_same_sign_of_a": "7 of 7", "same_strongest_shell": true, "mean_change_in_the_largest_principal_value_percent": 1}, "r²SCAN": {"overlap_of_the_atoms'_spins": 0.99, "shells_with_the_same_sign_of_a": "7 of 7", "same_strongest_shell": true, "mean_change_in_the_largest_principal_value_percent": 5}, "PBEsol": {"overlap_of_the_atoms'_spins": 0.95, "shells_with_the_same_sign_of_a": "7 of 7", "same_strongest_shell": true, "mean_change_in_the_largest_principal_value_percent": 9}}, "host_crystal": {"space_group": "Ia-3", "primitive_cell_Å": ["5.3045 5.3045 5.3045", "5.3045 -5.3045 -5.3045", "-5.3045 5.3045 -5.3045"], "supercell_matrix": [[-1, 1, 0], [0, -1, 1], [1, 2, 1]], "nearest_image_Å": 15}, "run_times": ["a rough start in PBEsol or PBEsol+U, an HSE06 relaxation, and the couplings in HSE06 and then in the three other methods, in VASP (160 atoms): 9,249 s on 32 vCPUs (AMD EPYC)."]}